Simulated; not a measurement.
{"material": "amorphous PrYO₃ on Ge", "family": "amorphous insulators on silicon, germanium and other cubic channels", "design": {"channel": "Ge", "host": "Y", "guest": "Pr", "share": 0.5, "nitrogen": 0}, "what": "one periodic stack of amorphous PrYO₃ and Ge(001), with two interfaces", "formula": "Pr23Y23Ge88O85", "method": "A stack is periodic, with two abrupt interfaces on Ge(001), and has no native oxide, interlayer, hydrogen or fixed charge. The insulator has just enough extra anions to take the electrons of the faces' cut bonds. The insulator was melted and quenched between the faces by the learned potential PET-MAD, with every mass set to 25 u, under restraints that keep the channel whole, its back bonds free of anions, the anions apart and the film unpolarised. Then r²SCAN relaxed it for up to about eight steps at one k-point, with the channel's inner planes held, and lined up the two sides by the potentials at their atoms. The insulator's edges are medians over 6 cells of the glass alone, which PET-MAD quenched and r²SCAN relaxed. They are from PBE0 with 1/ε∞ of exact exchange, in one snapshot of PET-MAD's zero-point and 300 K vibrations. The channel's edges are HSE06's at r²SCAN's lattice, with the valence edge raised as spin–orbit coupling raises r²SCAN's. The code is our DFT code, but for the channel's lattice and spin–orbit shift and the glass's ε∞, which are VASP's.", "check_against_measurements": {"summary": "This method failed its check, against internal photoemission from one group on 12 channels and photoemission from seven groups on silicon. Between channels, a change in the insulator's conduction edge over the channel's valence edge was 0.68 eV off (root mean square), where 0.5 was allowed and predicting no change gives 0.70. A change of insulator was 0.69 eV off for electrons, against 0.64, and 0.87 for holes, against 0.92. Without silica, both were about twice as far off as predicting no change. Against internal photoemission, the conduction edges of insulators other than silica lay 0.5 eV too low on silicon, on average, and 0.5 eV too high on germanium. Barriers for holes were 0.7 eV too high on average, and Al₂O₃'s and HfO₂'s on silicon 0.9 to 2.3 eV too high. Nine of the alloy channels weren't compared, SiGe among them. The channel's gap, which the barrier for electrons subtracts, is unchecked, as are the density, the permittivity and the bonds.", "properties": {}}, "known_limit": "Where our DFT code holds a lanthanide's 4f shell in the core, it uses pslibrary's PAW files with an added f projector. That projector was set by agreement with VASP, so a repeat in VASP isn't wholly independent.", "caveats": ["The potential feels no long-range field, and it sets where the ions near the interface end up, and so the interface's dipole. Melting eight pairs again in r²SCAN moved their mean barriers by up to 0.7 eV, and the standard errors leave that out.", "A stack has a gap if r²SCAN gives it over 0.3 eV at its one k-point. The others are averaged in, and the mean is unsound if they are the majority.", "The learned potential treated Pr as La. DFT has Pr with its 4f shell in the core, so the edges leave out any 4f levels.", "By our own rule, a cell is partly crystallised if its cations' strongest Bragg peak is over half a perfect crystal's. Glassy ones have 0.15 to 0.4 of it, and some lie between.", "The hybrid's gaps of these glasses can miss those of real films by about 2 eV either way. Silica's is 9.9 eV against a measured 8.9 (Afanas'ev and Stesmans, 2000)."], "this_stack": {"electron_barrier_ev": 2.692, "hole_barrier_ev": 2.073, "r2scan_gap_at_one_k_point_ev": 0.377}, "mean_of_all_stacks": {"electron_barrier_ev": 2.658, "hole_barrier_ev": 2.106, "percent_with_a_gap": 90.0}, "partly_crystallised": false, "strongest_bragg_peak_of_the_cations": 0.234, "mean_atom_of_the_channel_faces": {"bonds_to_insulator_anions": 1.938, "bonds_to_insulator_cations": 0.0, "bonds_along_the_face": 0.125, "share_with_under_four_bonds": 0.0}, "largest_force_left_ev_angstrom": 0.471, "quench_ps": 13.8, "structure_from_learned_potential": {"lattice_angstrom": [[11.361, 0.0, 0.0], [0.0, 11.361, 0.0], [0.0, 0.0, 33.382]], "sites_fractional": [["Ge", 0.0495, 0.0563, 0.4218], ["Ge", 0.2026, 0.2201, 0.4233], ["Ge", 0.0052, 0.5208, 0.4283], ["Ge", 0.2461, 0.7238, 0.4252], ["Ge", 0.5181, 0.9976, 0.4292], ["Ge", 0.7969, 0.2776, 0.4321], ["Ge", 0.5212, 0.5103, 0.4237], ["Ge", 0.7224, 0.7196, 0.4194], ["Ge", 0.1175, 0.3802, 0.3829], ["Ge", 0.3793, 0.1284, 0.3888], ["Ge", 0.1347, 0.8801, 0.3873], ["Ge", 0.3806, 0.6176, 0.3805], ["Ge", 0.6425, 0.3709, 0.3859], ["Ge", 0.8763, 0.128, 0.3836], ["Ge", 0.6133, 0.8654, 0.3807], ["Ge", 0.8749, 0.6224, 0.3807], ["Ge", 0.9973, 0.2523, 0.3398], ["Ge", 0.2575, 0.0029, 0.3425], ["Ge", 0.0038, 0.7562, 0.3426], ["Ge", 0.2496, 0.4966, 0.3404], ["Ge", 0.5042, 0.2522, 0.3437], ["Ge", 0.7485, 0.9977, 0.3422], ["Ge", 0.4939, 0.7456, 0.338], ["Ge", 0.751, 0.4973, 0.3397], ["Ge", 0.125, 0.125, 0.2978], ["Ge", 0.375, 0.375, 0.2978], ["Ge", 0.125, 0.625, 0.2978], ["Ge", 0.375, 0.875, 0.2978], ["Ge", 0.625, 0.125, 0.2978], ["Ge", 0.875, 0.375, 0.2978], ["Ge", 0.625, 0.625, 0.2978], ["Ge", 0.875, 0.875, 0.2978], ["Ge", 0.0, 0.0, 0.2552], ["Ge", 0.25, 0.25, 0.2552], ["Ge", 0.0, 0.5, 0.2552], ["Ge", 0.25, 0.75, 0.2552], ["Ge", 0.5, 0.0, 0.2552], ["Ge", 0.75, 0.25, 0.2552], ["Ge", 0.5, 0.5, 0.2552], ["Ge", 0.75, 0.75, 0.2552], ["Ge", 0.125, 0.375, 0.2127], ["Ge", 0.375, 0.125, 0.2127], ["Ge", 0.125, 0.875, 0.2127], ["Ge", 0.375, 0.625, 0.2127], ["Ge", 0.625, 0.375, 0.2127], ["Ge", 0.875, 0.125, 0.2127], ["Ge", 0.625, 0.875, 0.2127], ["Ge", 0.875, 0.625, 0.2127], ["Ge", 0.0, 0.25, 0.1702], ["Ge", 0.25, 0.0, 0.1702], ["Ge", 0.0, 0.75, 0.1702], ["Ge", 0.25, 0.5, 0.1702], ["Ge", 0.5, 0.25, 0.1702], ["Ge", 0.75, 0.0, 0.1702], ["Ge", 0.5, 0.75, 0.1702], ["Ge", 0.75, 0.5, 0.1702], ["Ge", 0.125, 0.125, 0.1276], ["Ge", 0.375, 0.375, 0.1276], ["Ge", 0.125, 0.625, 0.1276], ["Ge", 0.375, 0.875, 0.1276], ["Ge", 0.625, 0.125, 0.1276], ["Ge", 0.875, 0.375, 0.1276], ["Ge", 0.625, 0.625, 0.1276], ["Ge", 0.875, 0.875, 0.1276], ["Ge", 0.006, 0.9917, 0.0845], ["Ge", 0.247, 0.256, 0.0826], ["Ge", 0.0019, 0.4991, 0.0816], ["Ge", 0.2562, 0.7492, 0.0841], ["Ge", 0.4977, 0.9989, 0.0825], ["Ge", 0.756, 0.246, 0.0856], ["Ge", 0.4984, 0.5007, 0.0838], ["Ge", 0.7516, 0.7512, 0.0828], ["Ge", 0.128, 0.379, 0.0345], ["Ge", 0.3745, 0.1326, 0.0406], ["Ge", 0.1411, 0.8768, 0.0402], ["Ge", 0.3751, 0.6271, 0.0388], ["Ge", 0.6378, 0.3796, 0.0454], ["Ge", 0.8779, 0.1144, 0.0436], ["Ge", 0.6229, 0.871, 0.0385], ["Ge", 0.8867, 0.637, 0.039], ["Ge", 0.0148, 0.2167, 0.9989], ["Ge", 0.2435, 0.0216, 0.995], ["Ge", 0.0315, 0.7468, 0.9951], ["Ge", 0.2364, 0.5296, 0.9913], ["Ge", 0.5272, 0.2426, 0.0037], ["Ge", 0.7331, 0.0142, 0.9981], ["Ge", 0.5219, 0.726, 0.9935], ["Ge", 0.7509, 0.5128, 0.0011], ["O", 0.6055, 0.5689, 0.7834], ["O", 0.8257, 0.3772, 0.8021], ["Pr", 0.7695, 0.5464, 0.838], ["Y", 0.5067, 0.3232, 0.8418], ["O", 0.2348, 0.0538, 0.5148], ["O", 0.1789, 0.9222, 0.7105], ["Pr", 0.9264, 0.3648, 0.9096], ["O", 0.0104, 0.5162, 0.8536], ["O", 0.6538, 0.3903, 0.8797], ["O", 0.876, 0.9281, 0.8754], ["O", 0.7812, 0.4455, 0.9556], ["O", 0.4016, 0.0371, 0.7771], ["Pr", 0.2891, 0.2312, 0.5411], ["Y", 0.5089, 0.0183, 0.7222], ["O", 0.631, 0.4671, 0.6615], ["O", 0.4294, 0.7697, 0.7607], ["O", 0.4923, 0.5378, 0.5608], ["O", 0.1298, 0.6234, 0.4323], ["Y", 0.0582, 0.0215, 0.5356], ["O", 0.5732, 0.8536, 0.7], ["Y", 0.9579, 0.0267, 0.9267], ["Y", 0.5305, 0.9719, 0.8252], ["O", 0.4349, 0.495, 0.8683], ["O", 0.8568, 0.3044, 0.6381], ["Y", 0.3559, 0.8497, 0.9069], ["O", 0.4172, 0.1956, 0.8798], ["Pr", 0.3832, 0.7498, 0.6909], ["O", 0.1997, 0.2797, 0.4717], ["O", 0.9314, 0.141, 0.7778], ["O", 0.7915, 0.783, 0.461], ["Y", 0.6897, 0.2772, 0.6666], ["O", 0.7134, 0.3455, 0.7278], ["Pr", 0.5018, 0.0709, 0.6085], ["Y", 0.0583, 0.371, 0.5045], ["O", 0.7349, 0.2551, 0.4789], ["O", 0.9713, 0.1905, 0.8689], ["O", 0.9154, 0.8711, 0.5274], ["O", 0.0411, 0.4581, 0.7583], ["O", 0.6612, 0.0503, 0.443], ["Y", 0.8144, 0.9236, 0.5841], ["O", 0.492, 0.744, 0.9417], ["O", 0.1498, 0.6868, 0.738], ["Y", 0.2947, 0.2209, 0.6651], ["O", 0.6211, 0.1524, 0.8366], ["O", 0.1539, 0.0602, 0.7886], ["O", 0.4872, 0.1957, 0.551], ["O", 0.461, 0.9096, 0.5683], ["Pr", 0.7321, 0.1845, 0.7751], ["Y", 0.153, 0.6955, 0.5846], ["O", 0.7663, 0.9812, 0.9472], ["O", 0.1205, 0.3539, 0.9171], ["O", 0.8863, 0.8141, 0.6395], ["O", 0.993, 0.8371, 0.9538], ["O", 0.6976, 0.0206, 0.6245], ["O", 0.4419, 0.4587, 0.4638], ["O", 0.9351, 0.3473, 0.4411], ["O", 0.377, 0.5437, 0.7002], ["O", 0.1162, 0.6256, 0.9736], ["Pr", 0.859, 0.6736, 0.5229], ["O", 0.6281, 0.7849, 0.8354], ["O", 0.2463, 0.6018, 0.8169], ["O", 0.1188, 0.1094, 0.9752], ["O", 0.9727, 0.537, 0.4806], ["Y", 0.7136, 0.8346, 0.8935], ["O", 0.0639, 0.8205, 0.8192], ["O", 0.2143, 0.4461, 0.5327], ["O", 0.3834, 0.023, 0.6686], ["O", 0.5504, 0.957, 0.8929], ["Y", 0.0644, 0.0744, 0.7273], ["Y", 0.3281, 0.8887, 0.5218], ["Y", 0.0393, 0.7761, 0.6943], ["O", 0.6688, 0.1159, 0.7063], ["O", 0.3243, 0.7061, 0.5526], ["Pr", 0.2174, 0.1821, 0.8966], ["O", 0.9889, 0.0422, 0.4709], ["Y", 0.0032, 0.2168, 0.6144], ["O", 0.6499, 0.9702, 0.7723], ["O", 0.1114, 0.9991, 0.8862], ["O", 0.9238, 0.2092, 0.9554], ["O", 0.469, 0.3087, 0.7778], ["O", 0.372, 0.8583, 0.8415], ["O", 0.1832, 0.7558, 0.6455], ["O", 0.6304, 0.6096, 0.9841], ["O", 0.9742, 0.038, 0.5954], ["O", 0.2212, 0.2936, 0.8349], ["O", 0.8193, 0.6767, 0.8899], ["Pr", 0.1903, 0.9685, 0.6336], ["O", 0.9881, 0.5772, 0.6791], ["Pr", 0.2463, 0.8725, 0.7817], ["Y", 0.8138, 0.9641, 0.479], ["O", 0.7237, 0.7356, 0.5749], ["Pr", 0.4375, 0.6616, 0.8207], ["Pr", 0.4531, 0.4694, 0.6282], ["O", 0.103, 0.1377, 0.6647], ["Pr", 0.7638, 0.9294, 0.6835], ["O", 0.2478, 0.3946, 0.6444], ["Pr", 0.6764, 0.7644, 0.7617], ["Pr", 0.8511, 0.5043, 0.7335], ["Pr", 0.225, 0.5079, 0.8819], ["Pr", 0.5963, 0.1414, 0.9102], ["O", 0.5012, 0.2967, 0.9551], ["O", 0.276, 0.1357, 0.603], ["O", 0.1616, 0.878, 0.5662], ["O", 0.3106, 0.7435, 0.4723], ["Y", 0.067, 0.6282, 0.7948], ["O", 0.4706, 0.6793, 0.6354], ["O", 0.7243, 0.0237, 0.5315], ["Y", 0.0008, 0.0133, 0.8302], ["O", 0.2216, 0.7151, 0.8975], ["O", 0.4649, 0.9891, 0.4785], ["Y", 0.2996, 0.2017, 0.7827], ["Y", 0.5215, 0.7255, 0.5781], ["Pr", 0.1716, 0.4874, 0.703], ["Pr", 0.534, 0.4507, 0.7328], ["O", 0.0568, 0.2316, 0.5489], ["O", 0.3244, 0.5004, 0.9495], ["Pr", 0.54, 0.4849, 0.9292], ["O", 0.2245, 0.2571, 0.7271], ["O", 0.938, 0.9335, 0.7175], ["Y", 0.3581, 0.5545, 0.5139], ["O", 0.3111, 0.9928, 0.949], ["O", 0.7732, 0.6847, 0.7044], ["O", 0.9729, 0.6244, 0.575], ["O", 0.6268, 0.6161, 0.4437], ["O", 0.8616, 0.6423, 0.7852], ["Pr", 0.0167, 0.3162, 0.8097], ["Y", 0.6011, 0.1368, 0.5044], ["Pr", 0.0223, 0.7545, 0.8867], ["O", 0.6245, 0.1256, 0.986], ["O", 0.4887, 0.2608, 0.6506], ["Pr", 0.8255, 0.6232, 0.6359]]}, "structure_after_r2scan": {"lattice_angstrom": [[11.361, 0.0, 0.0], [0.0, 11.361, 0.0], [0.0, 0.0, 33.382]], "sites_fractional": [["Ge", 0.0492, 0.0573, 0.4234], ["Ge", 0.2013, 0.2206, 0.4248], ["Ge", 0.9934, 0.5172, 0.4306], ["Ge", 0.238, 0.7198, 0.428], ["Ge", 0.517, 0.9951, 0.4308], ["Ge", 0.7922, 0.2786, 0.433], ["Ge", 0.5176, 0.5136, 0.4261], ["Ge", 0.7209, 0.7215, 0.4215], ["Ge", 0.1167, 0.3799, 0.3833], ["Ge", 0.3777, 0.127, 0.3894], ["Ge", 0.1305, 0.8793, 0.3878], ["Ge", 0.3771, 0.6197, 0.3816], ["Ge", 0.6372, 0.3728, 0.3866], ["Ge", 0.8763, 0.1288, 0.3839], ["Ge", 0.614, 0.8665, 0.381], ["Ge", 0.8718, 0.623, 0.3814], ["Ge", 0.9978, 0.2524, 0.34], ["Ge", 0.2557, 0.0012, 0.343], ["Ge", 0.0032, 0.7546, 0.3433], ["Ge", 0.2486, 0.4962, 0.3412], ["Ge", 0.5025, 0.2506, 0.3443], ["Ge", 0.7488, 0.9988, 0.3427], ["Ge", 0.4941, 0.745, 0.3387], ["Ge", 0.7492, 0.4967, 0.3403], ["Ge", 0.125, 0.125, 0.2978], ["Ge", 0.375, 0.375, 0.2978], ["Ge", 0.125, 0.625, 0.2978], ["Ge", 0.375, 0.875, 0.2978], ["Ge", 0.625, 0.125, 0.2978], ["Ge", 0.875, 0.375, 0.2978], ["Ge", 0.625, 0.625, 0.2978], ["Ge", 0.875, 0.875, 0.2978], ["Ge", 0.0, 0.0, 0.2552], ["Ge", 0.25, 0.25, 0.2552], ["Ge", 0.0, 0.5, 0.2552], ["Ge", 0.25, 0.75, 0.2552], ["Ge", 0.5, 0.0, 0.2552], ["Ge", 0.75, 0.25, 0.2552], ["Ge", 0.5, 0.5, 0.2552], ["Ge", 0.75, 0.75, 0.2552], ["Ge", 0.125, 0.375, 0.2127], ["Ge", 0.375, 0.125, 0.2127], ["Ge", 0.125, 0.875, 0.2127], ["Ge", 0.375, 0.625, 0.2127], ["Ge", 0.625, 0.375, 0.2127], ["Ge", 0.875, 0.125, 0.2127], ["Ge", 0.625, 0.875, 0.2127], ["Ge", 0.875, 0.625, 0.2127], ["Ge", 0.0, 0.25, 0.1702], ["Ge", 0.25, 0.0, 0.1702], ["Ge", 0.0, 0.75, 0.1702], ["Ge", 0.25, 0.5, 0.1702], ["Ge", 0.5, 0.25, 0.1702], ["Ge", 0.75, 0.0, 0.1702], ["Ge", 0.5, 0.75, 0.1702], ["Ge", 0.75, 0.5, 0.1702], ["Ge", 0.125, 0.125, 0.1276], ["Ge", 0.375, 0.375, 0.1276], ["Ge", 0.125, 0.625, 0.1276], ["Ge", 0.375, 0.875, 0.1276], ["Ge", 0.625, 0.125, 0.1276], ["Ge", 0.875, 0.375, 0.1276], ["Ge", 0.625, 0.625, 0.1276], ["Ge", 0.875, 0.875, 0.1276], ["Ge", 0.0023, 0.9953, 0.085], ["Ge", 0.2432, 0.258, 0.0839], ["Ge", 0.9984, 0.5011, 0.082], ["Ge", 0.2534, 0.7513, 0.0848], ["Ge", 0.4962, 0.9986, 0.0838], ["Ge", 0.7538, 0.2477, 0.0862], ["Ge", 0.4979, 0.501, 0.0848], ["Ge", 0.7485, 0.7529, 0.0835], ["Ge", 0.1211, 0.3787, 0.035], ["Ge", 0.3705, 0.1323, 0.0438], ["Ge", 0.1363, 0.8804, 0.0414], ["Ge", 0.3706, 0.6244, 0.0408], ["Ge", 0.6362, 0.3815, 0.0457], ["Ge", 0.8724, 0.116, 0.0436], ["Ge", 0.618, 0.8709, 0.039], ["Ge", 0.8802, 0.6379, 0.0396], ["Ge", 0.0042, 0.2207, 0.9985], ["Ge", 0.2372, 0.0291, 0.9975], ["Ge", 0.0259, 0.7493, 0.9978], ["Ge", 0.2302, 0.529, 0.9937], ["Ge", 0.521, 0.2414, 0.0078], ["Ge", 0.7255, 0.0169, 0.9991], ["Ge", 0.5116, 0.7253, 0.9952], ["Ge", 0.744, 0.5168, 0.0005], ["O", 0.5933, 0.5678, 0.7886], ["O", 0.8287, 0.3708, 0.8309], ["Pr", 0.7632, 0.5643, 0.8386], ["Y", 0.4949, 0.3262, 0.8443], ["O", 0.2333, 0.0543, 0.5167], ["O", 0.1721, 0.9272, 0.712], ["Pr", 0.9019, 0.3575, 0.9045], ["O", 0.0052, 0.5545, 0.8576], ["O", 0.6246, 0.3574, 0.8912], ["O", 0.8699, 0.9282, 0.8769], ["O", 0.7796, 0.4506, 0.9559], ["O", 0.389, 0.0371, 0.7783], ["Pr", 0.2854, 0.2318, 0.5437], ["Y", 0.4984, 0.0234, 0.7238], ["O", 0.6355, 0.472, 0.6714], ["O", 0.4239, 0.7701, 0.7636], ["O", 0.4836, 0.5363, 0.5673], ["O", 0.1236, 0.6153, 0.4269], ["Y", 0.0567, 0.0246, 0.5377], ["O", 0.5604, 0.8577, 0.7033], ["Y", 0.9525, 0.0256, 0.9273], ["Y", 0.5164, 0.9715, 0.8275], ["O", 0.428, 0.4996, 0.8707], ["O", 0.849, 0.2953, 0.6417], ["Y", 0.33, 0.8574, 0.908], ["O", 0.3947, 0.2051, 0.8808], ["Pr", 0.371, 0.7507, 0.694], ["O", 0.1953, 0.2781, 0.4733], ["O", 0.9193, 0.1409, 0.7806], ["O", 0.7879, 0.7839, 0.4637], ["Y", 0.6871, 0.2813, 0.6732], ["O", 0.7185, 0.3484, 0.737], ["Pr", 0.4962, 0.0746, 0.6108], ["Y", 0.0578, 0.3726, 0.5069], ["O", 0.7355, 0.2512, 0.4801], ["O", 0.9783, 0.1753, 0.872], ["O", 0.915, 0.8759, 0.5288], ["O", 0.0217, 0.4618, 0.7595], ["O", 0.6586, 0.0492, 0.4448], ["Y", 0.8109, 0.9287, 0.586], ["O", 0.4673, 0.7488, 0.9459], ["O", 0.1472, 0.6912, 0.7391], ["Y", 0.2897, 0.229, 0.6674], ["O", 0.6043, 0.1509, 0.8394], ["O", 0.1439, 0.064, 0.7899], ["O", 0.4836, 0.1932, 0.5524], ["O", 0.4558, 0.9105, 0.5715], ["Pr", 0.7176, 0.1751, 0.7789], ["Y", 0.1527, 0.7023, 0.5886], ["O", 0.7611, 0.9811, 0.9493], ["O", 0.0993, 0.3614, 0.9156], ["O", 0.8865, 0.8238, 0.6399], ["O", 0.986, 0.8355, 0.9563], ["O", 0.686, 0.0107, 0.6263], ["O", 0.4437, 0.4643, 0.4676], ["O", 0.9259, 0.3586, 0.4426], ["O", 0.3732, 0.5452, 0.7042], ["O", 0.1125, 0.6278, 0.9794], ["Pr", 0.8626, 0.6817, 0.5252], ["O", 0.6178, 0.7869, 0.8367], ["O", 0.2373, 0.6003, 0.8171], ["O", 0.1124, 0.1154, 0.9777], ["O", 0.9732, 0.543, 0.4834], ["Y", 0.7023, 0.8427, 0.8945], ["O", 0.0572, 0.8216, 0.8198], ["O", 0.2142, 0.4408, 0.5347], ["O", 0.3754, 0.0284, 0.6695], ["O", 0.5345, 0.9561, 0.8948], ["Y", 0.0543, 0.0759, 0.7285], ["Y", 0.3252, 0.8895, 0.5247], ["Y", 0.0325, 0.7813, 0.6958], ["O", 0.6621, 0.1174, 0.7101], ["O", 0.3219, 0.7075, 0.5556], ["Pr", 0.1919, 0.1891, 0.8957], ["O", 0.9895, 0.0439, 0.4723], ["Y", 0.9982, 0.2188, 0.6164], ["O", 0.6386, 0.9724, 0.7748], ["O", 0.1114, 0.9851, 0.89], ["O", 0.9148, 0.21, 0.9553], ["O", 0.4635, 0.3014, 0.7793], ["O", 0.3576, 0.8574, 0.8431], ["O", 0.1825, 0.7609, 0.6491], ["O", 0.6174, 0.6077, 0.9843], ["O", 0.9701, 0.0417, 0.597], ["O", 0.2018, 0.2986, 0.8344], ["O", 0.7999, 0.682, 0.8931], ["Pr", 0.1873, 0.9753, 0.6368], ["O", 0.9829, 0.582, 0.6799], ["Pr", 0.2376, 0.8736, 0.7825], ["Y", 0.8128, 0.9675, 0.48], ["O", 0.7227, 0.7326, 0.5764], ["Pr", 0.4267, 0.6645, 0.8247], ["Pr", 0.4506, 0.4761, 0.6353], ["O", 0.0984, 0.1436, 0.6672], ["Pr", 0.7535, 0.9247, 0.6855], ["O", 0.2481, 0.4033, 0.6476], ["Pr", 0.6517, 0.7672, 0.7629], ["Pr", 0.8406, 0.522, 0.7292], ["Pr", 0.2109, 0.512, 0.8827], ["Pr", 0.5676, 0.1477, 0.9127], ["O", 0.4786, 0.2949, 0.9611], ["O", 0.2699, 0.145, 0.6056], ["O", 0.1606, 0.8832, 0.5697], ["O", 0.2959, 0.7361, 0.476], ["Y", 0.0581, 0.6312, 0.7961], ["O", 0.4697, 0.6838, 0.6392], ["O", 0.7222, 0.025, 0.5324], ["Y", 0.9964, 0.01, 0.8319], ["O", 0.2088, 0.7127, 0.9008], ["O", 0.4618, 0.9829, 0.4796], ["Y", 0.2895, 0.2041, 0.7844], ["Y", 0.5168, 0.7266, 0.5816], ["Pr", 0.166, 0.4903, 0.7067], ["Pr", 0.5285, 0.4489, 0.7379], ["O", 0.054, 0.234, 0.5508], ["O", 0.3097, 0.4964, 0.9509], ["Pr", 0.5205, 0.4786, 0.9327], ["O", 0.2169, 0.2713, 0.7295], ["O", 0.9315, 0.9377, 0.7182], ["Y", 0.3566, 0.5531, 0.5186], ["O", 0.3076, 0.0014, 0.9526], ["O", 0.7696, 0.7059, 0.704], ["O", 0.9732, 0.6296, 0.579], ["O", 0.6224, 0.6202, 0.4446], ["O", 0.8493, 0.6461, 0.7845], ["Pr", 0.0061, 0.311, 0.8075], ["Y", 0.597, 0.1359, 0.5059], ["Pr", 0.0092, 0.754, 0.8879], ["O", 0.6175, 0.128, 0.9876], ["O", 0.487, 0.2666, 0.6557], ["Pr", 0.8249, 0.6358, 0.6343]]}, "definitions": "The barrier for holes is the channel's valence edge less the insulator's, and that for electrons is the insulator's conduction edge less the channel's. By our own rule, the glass's valence edge passes over one filled level for every 20 anions, which in oxides usually puts it 0.2 to 0.7 eV under the highest, and with nitrogen can put it further. Its conduction edge passes over up to as many empty levels that are spread over fewer than ten atoms.", "run_times": ["r²SCAN and HSE06 on the channel's crystal in our DFT code (8 atoms): 44 s on 16 vCPUs (Intel Xeon).", "melt, quench and vibrations of the glass with PET-MAD, 6 runs (95 atoms): 1,879 to 1,915 s each on 4 vCPUs (AMD EPYC).", "r²SCAN relaxation of the glass in our DFT code, 6 runs (95 atoms): 164 to 748 s each on 16 vCPUs (AMD EPYC, Intel Xeon).", "levels of the glass in our DFT code, once with HSE06 and twice with dielectric-dependent PBE0, 6 runs (95 atoms): 259 to 414 s each on 16 vCPUs (AMD EPYC).", "melt and quench of the insulator on the channel with PET-MAD, 10 runs (219 atoms): 438 to 1,446 s each on 16 vCPUs (AMD EPYC, Intel Xeon).", "r²SCAN relaxation of the stack in our DFT code, 10 runs (219 atoms): 310 to 546 s each on 16 vCPUs (AMD EPYC, Intel Xeon)."]}